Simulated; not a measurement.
{"formula": "HfNbP", "space_group": "Pnma", "property": "relaxed structure and formation energy", "method": {"name": "r²SCAN", "program": "dft", "known_error": "On compounds other than oxides and halides in our tests, it missed measured formation enthalpies by 0.06 eV per atom and volumes by 1.6% on average. Its competing phases and elements may have used one too. Put on one zero, their energies agreed within 0.13 meV per atom in nine of ten, but about one magnetic run in fifty ended in another state."}, "notes": ["A learned potential took the relaxation's first steps, and DFT finished it. No distortion of lower symmetry was looked for, except any that an order of spins or orbitals brings, so the crystal may be unstable against one.", "The values with spin–orbit coupling rest on a further run, with no atom moved. All the others leave it out.", "The hull is built from a list of measured and predicted phases of these elements, in the same method. Most of those were relaxed by a learned potential and then loosely by DFT, which in a few left the potential's cell as it was.", "In our tests the cohesive energies of 22 transition metals missed by 0.4 eV per atom on average, and a compound carries its elements' errors in proportion.", "The states at the Fermi level are averaged over about 0.1 eV.", "Our list of phases has no other structure of this formula, so none was compared."], "values": {"formation_energy_eV_per_atom": -1.129, "energy_above_hull_meV_per_atom": 0, "cohesive_energy_eV_per_atom": 6.52, "band_gap_eV": 0.0, "states_at_fermi_level_per_eV_per_atom": 0.45, "unenhanced_sommerfeld_coefficient_mJ_per_K2_per_mol_of_atoms": 1.06, "density_g_per_cm3": 10.0, "volume_Å3_per_atom": 16.74, "magnetic_order": "none", "formation_energy_with_spin_orbit_eV_per_atom": -1.13, "band_gap_with_spin_orbit_eV": 0.0, "states_at_fermi_level_with_spin_orbit_per_eV_per_atom": 0.42, "dimensions_of_bonding": 3, "is_polar": false, "nearest_neighbours_Å": {"Nb–P": 2.53, "Hf–P": 2.69}, "neighbours": {"Hf": "5 P (2 at 2.69, 2 at 2.74 and 1 at 3.02 Å), 6 Nb at 2.98 to 3.34 Å and 6 Hf (2 at 3.32, 2 at 3.53 and 2 at 3.69 Å)", "Nb": "4 P (2 at 2.53, 1 at 2.59 and 1 at 2.69 Å), 4 Nb (2 at 2.80 and 2 at 3.53 Å) and 6 Hf at 2.98 to 3.34 Å", "P": "4 Nb (2 at 2.53, 1 at 2.59 and 1 at 2.69 Å) and 5 Hf (2 at 2.69, 2 at 2.74 and 1 at 3.02 Å)"}, "lowest_mixture_of_other_formulas": [{"formula": "HfNb2P", "space_group": "Cmcm", "share_of_atoms": 0.667, "formation_energy_eV_per_atom": -0.846, "structure_is_from": "Alexandria"}, {"formula": "HfP", "space_group": "P6_3/mmc", "share_of_atoms": 0.333, "formation_energy_eV_per_atom": -1.437, "structure_is_from": "the Materials Project"}], "energy_above_that_mixture_meV_per_atom": -86}, "structure": {"cell": {"a": 6.861, "b": 3.528, "c": 8.296}, "sites": [["Hf", "4c", 0.0332, 0.25, 0.1674], ["Nb", "4c", 0.1409, 0.25, 0.5599], ["P", "4c", 0.2624, 0.25, 0.8559]], "relaxed_in": "r²SCAN", "before_relaxation": {"source": "a calculated one from the Materials Project", "space_group": "Pnma", "cell": {"a": 6.878, "b": 3.524, "c": 8.315}, "sites": [["Hf", "4c", 0.0332, 0.25, 0.1675], ["Nb", "4c", 0.1418, 0.25, 0.5597], ["P", "4c", 0.262, 0.25, 0.8551]]}}, "notes_on_the_results": {"notes": ["The formation energy is relative to hcp Hf, bcc Nb and black P (measured enthalpies start from red P or else from white P, which lies higher).", "The relaxed crystal is itself among the listed phases, one from the Materials Project, and the Materials Project or the COD lists a sample in its space group.", "No lower state came from starting with parallel spins."]}, "run_times": {"relaxation_and_ground_state": ["r²SCAN single point, 5 runs (12 atoms): from 13 s (168 k-points, light settings) to 34 s (420 k-points) on 4 vCPUs, summing to 2.0 min.", "r²SCAN relaxation (12 atoms, 192 k-points, 7 steps): 12 s on 16 vCPUs (AMD EPYC).", "r²SCAN single point with band energies (12 atoms, 240 k-points, bands at 204 k-points): 15 s on 16 vCPUs (AMD EPYC).", "r²SCAN single point with density of states (12 atoms, 108 k-points, 864-point k-mesh for the density of states): 11 s on 16 vCPUs (AMD EPYC).", "r²SCAN+SOC single point with density of states (12 atoms, 108 k-points, 864-point k-mesh for the density of states): 40 s on 16 vCPUs (AMD EPYC).", "Together these used 29 vCPU-minutes."]}}